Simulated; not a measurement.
{"formula": "Pu(HSO4)2(SO4)", "space_group": "P-1", "property": "magnetic ground state among collinear orders", "method": {"name": "r²SCAN+U (U = 1 eV on Pu)", "program": "dft", "known_error": "Our tests don't give its error for the magnetic order of a compound of Np or Pu, and it can choose the wrong order, or give one to a crystal that really has none."}, "notes": ["The moments are spins alone, and a site's is that within a sphere whose radius is about 0.4 of its atom's shortest bond.", "The values with spin–orbit coupling rest on a further run, with no atom moved and the spins started along c. All the others leave it out. A small change in an actinide's spin doesn't show that the coupling matters little.", "The moments on plutonium are the spins alone, without the orbital moment, which opposes the spin and is usually as large or larger. The real moments on plutonium, and their order, may be quite different, or they may vanish."], "caution": "Some of these results are doubtful; see the notes after them.", "values": {"magnetic_order": "ferromagnetic", "kind_of_order_is_decided_in_this_method": false, "net_moment_μB_per_formula_unit": 4.0, "magnetisation_T": 0.22, "site_moments_μB": {"Pu": 3.63}, "with_spin_orbit": {"sizes_of_spin_moments_μB": {"Pu": 3.47}, "net_spin_moment_μB_per_formula_unit": 3.85}, "without_it_on_the_same_k_points": {"sizes_of_spin_moments_μB": {"Pu": 3.63}, "net_spin_moment_μB_per_formula_unit": 4.0}, "list_of_orders": [{"order": "spins opposed in none of the Pu–Pu pairs at 5.68 Å, none at 6.01 Å and all at 6.19 Å", "energy_meV_per_magnetic_atom": -0.6}, {"order": "spins opposed in none of the Pu–Pu pairs at 5.68 Å, all at 6.01 Å and none at 6.19 Å", "energy_meV_per_magnetic_atom": -0.6}, {"order": "spins opposed in all of the Pu–Pu pairs at 5.68 Å, all at 6.01 Å and all at 6.19 Å", "energy_meV_per_magnetic_atom": -0.5}, {"order": "spins opposed in none of the Pu–Pu pairs at 5.68 Å, all at 6.01 Å and all at 6.19 Å", "energy_meV_per_magnetic_atom": -0.5}, {"order": "parallel spins", "energy_meV_per_magnetic_atom": 0}]}, "structure": {"cell": {"a": 5.678, "b": 8.93, "c": 9.388, "alpha": 64.59, "beta": 87.9, "gamma": 89.4}, "sites": [["Pu", "2i", 0.2429, 0.3231, 0.3266], ["H", "2i", 0.1299, 0.7653, 0.0936], ["H", "2i", 0.4407, 0.1687, 0.7799], ["S", "2i", 0.2499, 0.3964, 0.6898], ["S", "2i", 0.2579, 0.6915, 0.9195], ["S", "2i", 0.2619, 0.8789, 0.4055], ["O", "2i", 0.0117, 0.429, 0.7364], ["O", "2i", 0.0685, 0.7161, 0.8105], ["O", "2i", 0.0613, 0.7664, 0.4881], ["O", "2i", 0.1992, 0.0456, 0.3895], ["O", "2i", 0.2192, 0.8165, 0.9924], ["O", "2i", 0.2746, 0.433, 0.5233], ["O", "2i", 0.258, 0.5248, 0.0441], ["O", "2i", 0.2751, 0.2091, 0.792], ["O", "2i", 0.3091, 0.8782, 0.2523], ["O", "2i", 0.43, 0.4819, 0.7356], ["O", "2i", 0.4821, 0.7466, 0.8318], ["O", "2i", 0.4728, 0.8218, 0.5026]], "relaxed_in": "r²SCAN+U (U = 1 eV on Pu)", "starting_structure": "a guess, made by putting other elements into another crystal's structure, and relaxing or resizing it with learned potentials"}, "ground_state": {"method": "r²SCAN+U", "program": "dft", "energy_above_hull_meV_per_atom": 0}, "notes_on_the_results": {"notes": ["By their coarse meshes of k-points, the list's energies can be several meV off.", "The lowest orders that were compared lie within 1 meV per magnetic atom of each other, so in this method the crystal would order only below about 10 K, if at all, unless other pairs of spins couple more strongly.", "The magnetic order is undecided, since the lowest states are too close to rank with confidence. One of them has opposed spins and no net moment, and the values are for another.", "This is the lowest state found from 16 collinear starts. The list's distances and energies, per Pu, are from rougher runs with fewer k-points, on the structure relaxed from parallel spins. With the full k-points, and relaxed only where that promised a gain, the best other state lies 0.1 meV per Pu higher. In the rougher runs, an opposed order at +0.1 meV per Pu has a gap in r²SCAN+U that is 0.05 eV wider than parallel spins'. The list leaves out further states, from −0.4 up.", "The electrons with a U may settle in several states, and this is the lowest that a search found in this cell."]}}